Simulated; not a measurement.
{"formula": "Y2Si2O7", "space_group": "P2_1/c", "property": "core-level shift in X-ray photoemission", "of": {"line": "Y 3d", "reference": "yttrium, in space group 194"}, "method": {"name": "r²SCAN without spin–orbit coupling, with a core electron taken out of one atom in a supercell of 88 atoms, and the valence electrons relaxed (ΔSCF). Our own script subtracts the reference crystal's result", "program": "VASP 6.6.1, with our DFT code and pydefect 0.10.1 for a charged supercell's images", "known_error": "In our tests on 16 lines of oxides with a gap, 11 shifts were 0.4 to 1.5 eV above the measured ones, by 1.1 on average, and the others, which were Ti's and those of the narrow-gap Bi₂O₂Se, were up to 0.8 below them."}, "notes": ["The hole leaves the supercell charged. The screening part includes a correction of +0.64 eV for its periodic images, with the electrons' permittivity of 3.0 to 3.2 that our DFT code gives in r²SCAN.", "Counted from the valence band's top, as the known error's measurements of such crystals are too, a shift tells as much of that top as of the atom's charge. Counted from the Fermi level, as most spectra are, the line would lie higher by up to that top's real distance from the conduction band. The top is r²SCAN's, whose error differs between kinds of state, so a small shift between two crystals with unlike tops may be the functional's.", "A positive shift is a higher binding energy than the reference's. The initial-state part is from the level's depth in the ground state, and the screening part is positive where the hole is screened less well than in the reference. Satellites, vibrations and surfaces are left out.", "The level's depth is from the crystal's own cell, and the screening part from two runs of the supercell with the same settings, with the hole and without. There the hole's atom is a species of its own, and the others may have softer PAW files.", "The reference was calculated at its measured structure.", "The remaining notes are on the crystal's structure and ground state.", "The gap in r²SCAN is typically 20 to 30% too narrow, by our tests."], "values": {"binding_energy_from_the_valence_band_top_eV": 155.3, "binding_energy_shift_eV": -0.5, "initial_state_part_eV": -3.3, "screening_part_eV": 2.8, "counted_from": "the valence band's top", "reference_counted_from": "the Fermi level"}, "structure": {"cell": {"a": 4.701, "b": 10.852, "c": 5.594, "beta": 96.08}, "sites": [["Y", "4e", 0.388, 0.1507, 0.5927], ["Si", "4e", 0.1404, 0.6118, 0.3566], ["O", "2a", 0, 0, 0], ["O", "4e", 0.1179, 0.2018, 0.2512], ["O", "4e", 0.2944, 0.5514, 0.1348], ["O", "4e", 0.3772, 0.6823, 0.5399]], "relaxed_in": "r²SCAN", "starting_structure": "a calculated one from the Materials Project"}, "ground_state": {"method": "r²SCAN", "program": "our DFT code", "energy_above_hull_meV_per_atom": 0, "magnetic_order": "none"}, "run_times": {"this_property": ["Our DFT code, r²SCAN DFPT permittivity and Born charges with their ground state (22 atoms, 40 k-points): 45 s on 16 vCPUs (AMD EPYC).", "pydefect, image-charge correction: 2 s on 4 vCPUs (AMD EPYC).", "Its runs, timed or not, include those on its reference."]}}